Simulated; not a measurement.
{"formula": "Ba7B4S13", "space_group": "C2/c", "property": "electric field gradients and quadrupole couplings", "method": {"name": "r²SCAN+rVV10", "program": "dft", "known_error": "In our tests on 74 crystals, 83 quadrupole couplings of various elements lay typically 10% from the measured ones, and within 25% four times in five, though small ones can be far off."}, "notes": ["The gradients are for atoms at rest. Vzz is the tensor's principal value of largest size. A coupling is the size of eQVzz/h, for the isotope's tabulated quadrupole moment Q (Stone, IAEA, INDC(NDS)-0833, 2021). A site's number counts its element's sites in the structure's order.", "The remaining notes are on the crystal's structure and ground state.", "The gap in r²SCAN+rVV10 is typically 20 to 30% too narrow, by our tests."], "caution": "Some of these results are doubtful; see the notes after them.", "values": {"sites": {"Ba1": {"Vzz_1e21_V_per_m2": 3.03, "asymmetry": 0.96, "isotope": "137Ba", "quadrupole_coupling_size_MHz": 17.3, "highest_NQR_line_MHz": 9.9}, "Ba2": {"Vzz_1e21_V_per_m2": 2.15, "asymmetry": 0.61, "isotope": "137Ba", "quadrupole_coupling_size_MHz": 12.3, "highest_NQR_line_MHz": 6.51}, "Ba3": {"Vzz_1e21_V_per_m2": -5.75, "asymmetry": 0.43, "isotope": "137Ba", "quadrupole_coupling_size_MHz": 32.8, "highest_NQR_line_MHz": 16.9}, "Ba4": {"Vzz_1e21_V_per_m2": -3.02, "asymmetry": 0.65, "isotope": "137Ba", "quadrupole_coupling_size_MHz": 17.2, "highest_NQR_line_MHz": 9.2}, "Ba5": {"Vzz_1e21_V_per_m2": -4.54, "asymmetry": 0.8, "isotope": "137Ba", "quadrupole_coupling_size_MHz": 25.9, "highest_NQR_line_MHz": 14.3}, "B1": {"Vzz_1e21_V_per_m2": 2.3, "asymmetry": 0.24, "Vzz_axis": "at 88° to its shortest bond (to S)", "isotope": "11B", "quadrupole_coupling_size_MHz": 2.26, "highest_NQR_line_MHz": 1.14}, "B2": {"Vzz_1e21_V_per_m2": 2.31, "asymmetry": 0.27, "Vzz_axis": "at 88° to its shortest bond (to S)", "isotope": "11B", "quadrupole_coupling_size_MHz": 2.27, "highest_NQR_line_MHz": 1.15}, "S1": {"Vzz_1e21_V_per_m2": 0.094, "asymmetry": 0.92, "isotope": "33S", "quadrupole_coupling_size_MHz": 0.158, "highest_NQR_line_MHz": 0.089}, "S2": {"Vzz_1e21_V_per_m2": -8.67, "asymmetry": 0.89, "isotope": "33S", "quadrupole_coupling_size_MHz": 14.5, "highest_NQR_line_MHz": 8.18}, "S3": {"Vzz_1e21_V_per_m2": -8.12, "asymmetry": 0.97, "isotope": "33S", "quadrupole_coupling_size_MHz": 13.6, "highest_NQR_line_MHz": 7.8}, "S4": {"Vzz_1e21_V_per_m2": 8.69, "asymmetry": 0.95, "isotope": "33S", "quadrupole_coupling_size_MHz": 14.6, "highest_NQR_line_MHz": 8.31}, "S5": {"Vzz_1e21_V_per_m2": 8.47, "asymmetry": 0.86, "isotope": "33S", "quadrupole_coupling_size_MHz": 14.2, "highest_NQR_line_MHz": 7.92}, "S6": {"Vzz_1e21_V_per_m2": -9.04, "asymmetry": 0.98, "isotope": "33S", "quadrupole_coupling_size_MHz": 15.2, "highest_NQR_line_MHz": 8.72}, "S7": {"Vzz_1e21_V_per_m2": -8.2, "asymmetry": 0.93, "isotope": "33S", "quadrupole_coupling_size_MHz": 13.8, "highest_NQR_line_MHz": 7.82}}}, "structure": {"cell": {"a": 10.143, "b": 23.911, "c": 10.147, "beta": 90.16}, "sites": [["Ba", "4e", 0, 0.0021, 0.25], ["Ba", "4e", 0, 0.5095, 0.25], ["Ba", "4e", 0, 0.832, 0.25], ["Ba", "8f", 0.1058, 0.3278, 0.0304], ["Ba", "8f", 0.2201, 0.1749, 0.356], ["B", "8f", 0.0992, 0.1167, 0.0676], ["B", "8f", 0.1801, 0.3881, 0.3498], ["S", "4e", 0, 0.7044, 0.25], ["S", "8f", 0.0448, 0.0818, 0.4986], ["S", "8f", 0.0979, 0.1941, 0.0614], ["S", "8f", 0.101, 0.4245, 0.4854], ["S", "8f", 0.1874, 0.3104, 0.347], ["S", "8f", 0.2345, 0.08, 0.1472], ["S", "8f", 0.2426, 0.4234, 0.2053]], "relaxed_in": "r²SCAN+rVV10", "starting_structure": "a measured one from the Crystallography Open Database"}, "ground_state": {"method": "r²SCAN+rVV10", "program": "dft", "energy_above_hull_meV_per_atom": 0, "magnetic_order": "none"}, "notes_on_the_results": {"notes": ["By Löwdin's projections, B1's p orbital along the axis of Vzz holds 0.64 electrons, and the two across it 0.84 each on average; B2's p orbital along the axis of Vzz holds 0.63 electrons, and the two across it 0.83 each on average. These counts move charge from anions to cations, so they compare only between sites with like neighbours, and to about 0.03 electron. In our tests such counts followed large changes of a gradient, but not always those of about 10%.", "Where the asymmetry is near 1, Vzz's sign and axis say little."]}, "run_times": {"this_property": ["r²SCAN+rVV10 single point with electric field gradients (48 atoms, 36 k-points): 30 s on 16 vCPUs (AMD EPYC).", "r²SCAN+rVV10 single point (48 atoms, 36 k-points): 55 s on 16 vCPUs (AMD EPYC).", "Together these used 23 vCPU-minutes."]}}